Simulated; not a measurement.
{"formula": "Zr3Cu4Si4", "space_group": "Immm", "property": "surface energy and work function", "of": {"face": "(0 0 1)", "terminations": ["half a plane of Zr, with 2 Cu at 0.58 Å beneath it as cut", "half a plane of Zr, with ZrSi2 at 1.64 Å beneath it as cut"]}, "method": {"name": "r²SCAN on a slab", "program": "dft", "known_error": "In our r²SCAN tests, work functions were 0.2 eV too low on average and up to 0.7 (37 faces of 16 crystals), and five elements' mean surface energies within 21% of measurement; compounds' are untested."}, "notes": ["The surface stress is rough: in our test on one face of a metal, it went from 0.8 to 1.9 N/m with the mesh and the thickness.", "The cut leaves half of one plane on each side, and a face that ends in a whole plane can have very different values.", "The cut breaks 28.0 Zr–Cu (2.84 to 3.20 Å), 16.0 Zr–Si (2.81 to 2.86 Å), 8.0 Cu–Si (2.34 Å) and 6.0 Zr–Zr (3.27 to 3.58 Å) bonds per nm², for the two new faces together.", "The slab's two sides differ, so its energy and stress are their means, and any pair of numbers is in the order of the terminations.", "The slab is bare and stoichiometric. A learned potential (PET-OMat) chose its cut and starting positions, from which r²SCAN relaxed it, with its middle held. A reconstruction may have been missed, and no other thickness was tried."], "structure": {"cell": {"a": 3.929, "b": 6.366, "c": 13.064}, "sites": [["Zr", "2a", 0, 0, 0], ["Zr", "4j", 0.5, 0, 0.3747], ["Cu", "8l", 0, 0.3082, 0.3305], ["Si", "4h", 0, 0.1907, 0.5], ["Si", "4i", 0, 0, 0.2155]], "relaxed_in": "r²SCAN", "starting_structure": "a calculated one from the Materials Project", "slab": {"atoms": 44, "thickness_A": 13.1, "surface_cell": {"a": 3.93, "b": 12.73, "gamma": 90.0}}}, "values": {"mean_surface_energy_J_per_m2": 1.93, "work_function_eV": [4.02, 3.26], "mean_tensile_surface_stress_averaged_over_directions_N_per_m": 1.0, "outer_atoms_move_out_from_slab_middle_A": [{"Zr": -0.15}, {"Zr": -0.29}]}, "ground_state": {"method": "r²SCAN", "program": "dft", "energy_above_hull_meV_per_atom": 0, "magnetic_order": "none"}, "notes_on_the_results": {"notes": ["Another cut of this face gives 1.88 J/m², as the mean of its two sides."]}, "run_times": {"this_property": ["The learned potential PET-OMat, first guess at the structure, which DFT may not use (11 atoms): 10 s on 4 vCPUs (Intel Xeon).", "The learned potential PET-OMat, screening and relaxations of candidate slabs, 3 runs (at most 112 atoms): from 32 s (1 face) to 5.2 min (13 faces) on 16 vCPUs (AMD EPYC), summing to 6.7 min.", "r²SCAN relaxation in a fixed cell, 4 runs (cell with vacuum): from 35 s (22 atoms, 60 k-points, 5 steps) to 2.0 min (66 atoms, 18 k-points, 5 steps) on 16 vCPUs (AMD EPYC), summing to 5.1 min.", "r²SCAN single point, 8 runs: from 30 s (22 atoms, 126 k-points, cell with vacuum) to 2.0 min (55 atoms, 48 k-points, cell with vacuum) on 16 vCPUs (AMD EPYC), summing to 8.9 min.", "Together these used 5.5 vCPU-hours.", "These runs were for 4 cuts of its faces together."]}}